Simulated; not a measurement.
{"formula": "Mg2Cu", "space_group": "Fddd", "property": "relaxed structure and ground state", "method": {"name": "r²SCAN", "program": "ABINIT 10.8.3", "in_general": "The crystal is relaxed with density functional theory in ABINIT, a plane-wave PAW code, using r²SCAN, a meta-GGA functional, with spin. DFT starts from a learned potential's guess (PET-MAD or PET-OMat) where that lies near the starting structure, and from the starting structure too where the guess goes far. A few collinear magnetic orders are tried wherever a moment survives, and the relaxation keeps the starting symmetry unless such an order lowers it. All this is at 0 K, for perfectly ordered crystals, without zero-point energy, spin–orbit coupling, a Hubbard U or long-range dispersion forces. ABINIT's PAW files are the JTH set, which was made with PBE."}, "values": {"volume_Å3_per_atom": 17.79, "density_g_per_cm3": 3.49, "formation_energy_eV_per_atom": -0.097, "band_gap_eV": 0.0, "magnetic_order": "none"}, "structure": {"origin_choice": 2, "cell": {"a": 5.226, "b": 8.967, "c": 18.22}, "sites": [["Mg", "16f", 0.125, 0.2909, 0.125], ["Mg", "16g", 0.125, 0.125, 0.5414], ["Cu", "16g", 0.125, 0.125, 0.2516]], "relaxed_in": "r²SCAN", "starting_structure": "a measured one from the Crystallography Open Database", "before_relaxation": {"space_group": "Fddd", "origin_choice": 2, "cell": {"a": 5.284, "b": 9.07, "c": 18.25}, "sites": [["Mg", "16f", 0.125, 0.286, 0.125], ["Mg", "16g", 0.125, 0.125, 0.536], ["Cu", "16g", 0.125, 0.125, 0.253]]}}, "measured": ["Measured at an unlisted temperature: a = 5.284 Å, b = 9.070 Å and c = 18.250 Å (Zeitschrift für Metallkunde 42, 321, 1951; COD 1525235). The relaxed volume is 2.4% smaller. In the measured cell, the relaxed fractional coordinates put every atom within 0.10 Å of its measured place."], "notes_on_the_results": {"notes": ["Relaxed Mg₂Cu: space group Fddd, 12 atoms in the primitive cell, 17.79 Å³ per atom, 3.49 g/cm³", "Neighbours: Mg1 has 4 Cu (2 at 2.71 and 2 at 2.74 Å) and 11 Mg at 2.98 to 3.39 Å. Mg2 has 4 Cu (2 at 2.69 and 2 at 2.73 Å) and 11 Mg at 3.00 to 3.39 Å. Cu has 2 Cu at 2.60 Å and 8 Mg at 2.69 to 2.74 Å.", "Formation energy: −0.097 eV per atom, from hcp Mg (space group P6_3/mmc) and fcc Cu (space group Fm-3m).", "Magnetism: no moments. No lower state came from starting with parallel spins.", "Band gap (r²SCAN): none, so it is a metal. Its electrons could fill whole bands, but these overlap the next by at least 1.42 eV. The density of states at the Fermi level, averaged over about 0.1 eV, is 0.28 per eV per atom."]}, "run_times": {"this_calculation": ["ABINIT, r²SCAN single point, 4 runs (12 atoms): from 3.5 min (20 k-points, spin-polarised, light settings) to 11 min (135 k-points, spin-polarised, light settings) on 16 vCPUs, summing to 31 min.", "The learned potential PET-OMat, finite-difference Hessian to precondition DFT's relaxation (12 atoms): 10 s on 4 vCPUs (AMD EPYC).", "ABINIT, r²SCAN relaxation (12 atoms, 96 k-points, 4 steps): 16 min on 16 vCPUs (Intel Xeon).", "ABINIT, r²SCAN single point with band energies (12 atoms, 256 k-points, bands at 97 k-points): 12 min on 16 vCPUs (AMD EPYC).", "Together these used 16 vCPU-hours."]}}